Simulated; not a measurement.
{"formula": "Tb4Ni10Ga21", "space_group": "C2/m", "property": "orbital make-up of the electronic states", "method": {"name": "r²SCAN, with Löwdin's projections of the states", "program": "our DFT code", "known_error": "In our tests on 61 crystals, our DFT code and VASP agreed within 0.05 eV on a centre and 1 point on a share nine times in ten, but another choice of orbitals often changes a share by 10 to 60% of itself, and typically moves a centre by 0.1 eV, or by 0.3 for an early metal's d and 0.7 for a metal's p."}, "notes": ["Our DFT code projects the states on free atoms' orbitals, made orthogonal by Löwdin's method, and our own script averages over energy, so counts and shares are approximate.", "A shell's centre is the mean energy of the middle 80% of its filled states, over all its element's atoms, and its marks are the means around their 10% and 90% points. Its count includes its share of the bonds, so a formally empty shell has one too.", "Energies are from the Fermi level, and states are counted down to −12 eV, or −17 for Tb 5d, Ga 4s and Ga 4p. A shell may have gaps between its marks, so its centre is a mean and needn't be a level. Weight in a distant band can pull a mark far out, and the centre too.", "Densities of states are of both spins, and are converged to about 5%, except beside narrow peaks and in dips. Those at the Fermi level are averaged over about 0.1 eV, so beside a steep edge they take in its tail.", "The rest of the states lies in shells that aren't named, such as most elements' outer s, or in no orbital, as between the atoms. Most metals' empty p shells aren't projected on, so their neighbours' counts and shares take in part of that weight.", "The d shell of Tb is wide enough to take in part of the neighbours' states, so its weight in the filled states and at the Fermi level can be too high.", "The remaining notes are on the crystal's structure and ground state.", "Tb is calculated as trivalent, with its 4f electrons held in the core, so their moment and levels are left out. Its PAW file is pslibrary's, regenerated with an added f projector that was set by agreement with VASP."], "structure": {"cell": {"a": 20.777, "b": 4.058, "c": 15.293, "beta": 124.87}, "sites": [["Tb", "4i", 0.271, 0, 0.6775], ["Tb", "4i", 0.3806, 0, 0.1672], ["Ni", "4i", 0.0013, 0, 0.6846], ["Ni", "4i", 0.153, 0, 0.3898], ["Ni", "4i", 0.2511, 0, 0.8856], ["Ni", "4i", 0.3687, 0, 0.3965], ["Ni", "4i", 0.4761, 0, 0.8942], ["Ga", "2a", 0, 0, 0], ["Ga", "4i", 0.0399, 0, 0.8689], ["Ga", "4i", 0.1016, 0, 0.4985], ["Ga", "4i", 0.1128, 0, 0.204], ["Ga", "4i", 0.1259, 0, 0.6937], ["Ga", "4i", 0.2033, 0, 0.0035], ["Ga", "4i", 0.2529, 0, 0.2061], ["Ga", "4i", 0.2996, 0, 0.4973], ["Ga", "4i", 0.3832, 0, 0.9471], ["Ga", "4i", 0.4347, 0, 0.7042], ["Ga", "4i", 0.4949, 0, 0.4102]], "relaxed_in": "r²SCAN", "starting_structure": "a calculated one from the Materials Project"}, "values": {"filled_shells": {"Tb 5d": {"electrons_per_atom": 2.5, "centre_eV": -2.99, "lower_mark_eV": -7.2, "upper_mark_eV": -0.6}, "Ni 3d": {"electrons_per_atom": 8.9, "centre_eV": -2.15, "lower_mark_eV": -3.5, "upper_mark_eV": -1.1}, "Ga 4s": {"electrons_per_atom": 1.1, "centre_eV": -6.74, "lower_mark_eV": -10.1, "upper_mark_eV": -2.6}, "Ga 4p": {"electrons_per_atom": 2.2, "centre_eV": -3.81, "lower_mark_eV": -8.6, "upper_mark_eV": -0.9}}, "states_at_the_fermi_level_per_eV_per_atom": 0.28, "mean_states_per_eV_per_atom_in_ranges_from_the_fermi_level": {"−1.5 to 0 eV": 0.56, "−0.3 to 0 eV": 0.29, "0 to 0.3 eV": 0.28, "0 to 1.5 eV": 0.27}, "shares_at_the_fermi_level_percent": {"Ga 4p": 38, "Ni 3d": 33, "Tb 5d": 16, "Ga 4s": 8, "the rest": 5}, "states_at_the_fermi_level_per_eV_per_atom_of_its_element": {"Tb 5d": 0.39, "Ni 3d": 0.33, "Ga 4s": 0.038, "Ga 4p": 0.18}}, "ground_state": {"method": "r²SCAN", "program": "our DFT code", "energy_above_hull_meV_per_atom": 13, "magnetic_order_without_4f_moments": "none"}, "notes_on_the_results": {"notes": ["Within 1.5 eV of the Fermi level the density of states, per eV and atom and averaged over about 0.1 eV, is highest (1.06) at the lower end of that range. Within 1.5 eV of the Fermi level it is lowest (0.21) at +0.50 eV."]}, "run_times": {"this_property": ["Our DFT code, r²SCAN single point with density of states (35 atoms, 9×9×9 k-mesh, 17×17×17 k-mesh for the density of states): 66 min on 16 vCPUs (Intel Xeon)."]}}